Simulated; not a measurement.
{"step": "N2O* → NO* + N*", "covered_by": "PhEt*, 2 in the cell, or 1.3 a nm²", "abbreviations": {"PhEt": "ethylbenzene, C8H10"}, "face": "Ru(0001)", "about": "Part of a network of reactions for the thermal atomic layer deposition of Ru on itself. The slab was cut from the crystal at rev-vdW-DF2's lattice (a = 2.711, c = 4.276 Å), and is 6.4 Å thick, with its lowest 50% of atoms held. In rev-vdW-DF2's tests of this slab with Cl, CO and an adatom, a finer k-mesh than the energies' moved an energy of adsorption by up to 0.01 eV (0.5%), a wider cell (where the site was the same) by 0.01 eV (0.6%), and more held layers by 0.07 eV (3.3%), where the percentages are of those energies' mean size.", "method": "Plane-wave PAW DFT in our DFT code. rev-vdW-DF2 made the structures and vibrations, from starts that learned potentials proposed, and r²SCAN+rVV10, optB88-vdW and RPBE are single points on those structures. optB88-vdW is close kin to rev-vdW-DF2, so their agreement shows little. RPBE has no dispersion, so it binds large fragments too weakly, to the slab and to each other. A star marks what is adsorbed. Energies are electronic, with no zero-point energy unless they say so. PET-MAD ran with D3 dispersion. The slab is Ru100, with its lowest 50 atoms held, in a cell of 1.59 nm² by 25 Å, with a dipole correction. Its k-mesh is 2×2 shifted for structures and 3×3 shifted for energies, which are extrapolated from a Gaussian smearing of 0.2 eV. Each energy had a search for lower electronic states. rev-vdW-DF2's also tested for a magnet, and the other methods have spin only where it found one. In a bond or a structure the slab's atoms are marked (s) and the layer's (l), and z is from the slab's highest atom under the layer alone. Atoms count as bonded within 1.22 times the sum of their covalent radii plus 0.1 Å, and hollows of different stacking aren't told apart. Wavenumbers are with the slab held still, so by the reduced mass the stretch of a bond to one of its atoms is too low, by up to about half where that atom is much the lighter. The layer is held still too, so the stretch of a heavy atom's bond to one of its light atoms can be several times too low. The layer's copies are spectators, and whatever the equation names is added to them. Every structure has that same count, which stay whole on the slab but are arranged anew, and its energy is taken against the layer alone, as its own search arranged it, which needn't be the lowest way. What is added can squeeze the spectators into the rest of a small cell, which can cost more than on a wide face at this coverage. Only a metal atom that is added, bare or in a complex, may bond to spectators, and not if one of its ligands is their like. Any other bond to one counts as another species, and so as another step. Whether such a layer would form, or last at a process's temperature, isn't tested here. Each reactant and product is at its lowest found, in a cell of its own with the whole layer. But N2O* was sought by landing the free molecule, so a lower form may lie behind a barrier. A path may pass through such a form, and the values still count from the given one.", "the_layer_alone_in_rev-vdW-DF2": {"copies_by_their_bonds": {"C to 1 Ru (×5)": 2}}, "search": "The learned potential PET-MAD began 18 scans and 40 guesses with the bonds half made, tried tops in 64 further arrangements of the spectators, and refined the lowest. DFT tried 3 of its lowest paths, and a lower one may exist. Moves between sites, of the spectators too, are taken to be faster than the step.", "known_errors": ["Against 15 barriers of small molecules on Ru, Rh, Ir and NiAl, derived from measurements (three are those of functionals that match molecular beams, one of them RPBE), the mean absolute error was 0.41 eV (46% of the mean size) in rev-vdW-DF2, 0.50 (55%) in r²SCAN+rVV10, 0.35 (39%) in optB88-vdW and 0.16 (18%) in RPBE. On average rev-vdW-DF2 put the 7 from the gas 0.56 eV (77%) too low, the 5 splittings on the surface 0.29 eV (31%) too low and the 3 recombinations 0.28 eV (22%) too high. In rev-vdW-DF2, 29 differences between them of over 0.2 eV (0.87 on average) were 58% off, and 86% had the right sign. So rev-vdW-DF2 missed our pass mark (0.2 eV and 25%, with differences under 50% off and 85% right in sign). RPBE met it. Trends between faces are barely tested. No measured case had a halogen, a precursor or a large ligand, or was on Mo or a silicide.", "That check is of clean faces. Among spectators only two values were checked, water's binding among O on Ru and CO's barrier to burning among O on Rh (with 0.44 of a layer, against the measured 0.5), and the mean absolute error was 0.18 eV (20% of the mean size) in rev-vdW-DF2, 0.33 (37%) in r²SCAN+rVV10, 0.18 (21%) in optB88-vdW and 0.27 (30%) in RPBE. These are too few for a pass.", "A lower arrangement may exist. A fragment that is no step's reactant has seldom had such a start.", "Of 161 random states and tops on covered faces, a search twice as long from another seed found one lower by over 0.1 eV for 29 (18%), by 1.12 eV at most, and only a higher one for 25. It found one for 1 of the 2 that had none.", "In 14 random cases with no spin in the narrower cells, VASP's r²SCAN+rVV10 gave the saddles' heights over their two ends within 0.008 eV of this program's on average (1.0% of their mean size), and 0.04 eV at worst."], "outcome": "The top is a saddle that was converged on DFT's forces, with a negative curvature along its mode. DFT relaxations from its two sides gave the structures before and after it. Those could stop at 0.05 eV/Å, so either may be a shelf and no true minimum.", "top_above_the_reactants_eV": {"covered": {"rev-vdW-DF2": 0.12, "r²SCAN+rVV10": 0.14, "optB88-vdW": 0.12, "RPBE": 0.29, "range": "0.17 eV, 101% of their mean size (0.02 eV without RPBE)"}}, "top_above_the_free_molecule_eV": {"covered": {"rev-vdW-DF2": -1.33, "r²SCAN+rVV10": -1.53, "optB88-vdW": -1.33, "RPBE": -0.07, "range": "1.46 eV, 137% of their mean size (0.20 eV without RPBE)", "signs": "agree"}, "clean": {"rev-vdW-DF2": -1.18, "r²SCAN+rVV10": -1.37, "optB88-vdW": -1.15, "RPBE": -0.15}}, "top_above_the_products_eV": {"covered": {"rev-vdW-DF2": 2.19, "r²SCAN+rVV10": 2.37, "optB88-vdW": 2.15, "RPBE": 2.19, "range": "0.22 eV, 10% of their mean size (0.22 eV without RPBE)"}, "clean": {"rev-vdW-DF2": 2.23, "r²SCAN+rVV10": 2.34, "optB88-vdW": 2.22, "RPBE": 2.25}}, "reaction_energy_eV": {"covered": {"rev-vdW-DF2": -2.06, "r²SCAN+rVV10": -2.23, "optB88-vdW": -2.03, "RPBE": -1.91, "range": "0.32 eV, 16% of their mean size (0.20 eV without RPBE)", "signs": "agree"}}, "rise_of_the_top_from_the_clean_face_eV": {"rev-vdW-DF2": -0.15, "r²SCAN+rVV10": -0.16, "optB88-vdW": -0.18, "RPBE": 0.08, "range": "0.26 eV, 182% of their mean size (0.03 eV without RPBE)", "signs": "differ, but only by RPBE's"}, "entrance": "PET-MAD pressed the molecule through the layer onto the slab and lifted it off in several ways, and DFT relaxed only the highest point of the lowest one or two, with the height of its centre held and springs that keep its bonds from stretching far, which can raise it. A point whose layer then moved by over 0.8 Å is passed over, so the easiest way in may be lower. It lay 6.5 Å from the slab, and at -0.05 eV against the free molecule in rev-vdW-DF2. So no clear barrier over the gas was seen, but the potential may hide one further in. The layer moved by up to 0.4 Å in that relaxation, so a point further in may lie higher.", "rates": {"about": "By transition-state theory, at kT/h over the highest in free energy of the top and the two sides, with no tunnelling, diffusion or count of equivalent paths. Where two fragments meet, a constant is per site, and is to be multiplied by both coverages. The adsorbate's atoms vibrate harmonically on a rigid slab, with imaginary modes and those under 50 cm⁻¹ raised to that, which understates the entropy of what is loosely bound. They leave out the layer's own vibrations and the entropy of its arrangements.", "°C": [200, 300, 400], "forward": {"rev-vdW-DF2_zero_point_change_to_the_top_eV": -0.02, "rev-vdW-DF2_prefactor_over_the_top_at_300_°C_per_s": "5.7e+12", "log10_rate_constant_per_s": {"rev-vdW-DF2": [11.6, 11.9, 12.0], "r²SCAN+rVV10": [11.5, 11.7, 11.9], "optB88-vdW": [11.7, 11.9, 12.1], "RPBE": [9.9, 10.4, 10.8], "range": [1.8, 1.5, 1.3], "range_without_RPBE": [0.2, 0.2, 0.2]}}, "backward": {"rev-vdW-DF2_zero_point_change_to_the_top_eV": -0.03, "rev-vdW-DF2_prefactor_over_the_top_at_300_°C_per_s": "6.6e+12", "log10_rate_constant_per_s": {"rev-vdW-DF2": [-10.2, -6.2, -3.3], "r²SCAN+rVV10": [-12.1, -7.8, -4.7], "optB88-vdW": [-9.8, -5.8, -3.0], "RPBE": [-10.3, -6.2, -3.4], "range": [2.3, 2.0, 1.7], "range_without_RPBE": [2.3, 2.0, 1.7]}}, "from_the_gas": {"about": "Of an ideal gas that is trapped at every collision, and then either leaves or takes this step, on 15 sites a nm². It assumes a free way to where the path begins, which may be a ready hole in the layer, so the real chance may be orders of magnitude lower.", "collisions_per_site_and_s_at_10_Pa": [12000.0, 11000.0, 10000.0], "log10_chance_per_collision_if_the_way_in_is_free": {"rev-vdW-DF2": [0.0, 0.0, 0.0], "r²SCAN+rVV10": [0.0, 0.0, 0.0], "optB88-vdW": [0.0, 0.0, 0.0], "RPBE": [-3.0, -3.1, -3.2], "range": [3.0, 3.1, 3.2], "range_without_RPBE": [0.0, 0.0, 0.0]}}}, "in_rev-vdW-DF2": {"apart": {"N2O*": "N to 3 Ru; N to 1 Ru; O to 1 Ru", "N*": "N to 3 Ru", "NO*": "N to 3 Ru; O to 1 Ru"}, "along_the_path": {"before": {"eV_against_the_top_on_the_structures_mesh": -0.11, "parting_N1–N2_Å": 1.38, "bonded": "N to 3 Ru; N to 1 Ru; O to 1 Ru"}, "top": {"eV_against_the_top_on_the_structures_mesh": 0.0, "parting_N1–N2_Å": 1.67, "bonded": "N to 3 Ru; N to 1 Ru; O to 1 Ru"}, "after": {"eV_against_the_top_on_the_structures_mesh": -1.93, "parting_N1–N2_Å": 2.91, "bonded": "N to 3 Ru (×2)"}}, "at_the_top": {"bonds_to_the_slab_Å": {"N1–Ru(s)": [1.95, 2.02, 2.04], "N2–Ru(s)": [2.09], "O3–Ru(s)": [2.14]}, "own_bonds_Å": {"N1–N2": 1.67, "N2–O3": 1.3}, "bader_charge_e": -1.29, "bader_charges_e": {"N1": -0.72, "N2": 0.02, "O3": -0.59}, "work_function_eV": {"the_layer_alone": 3.92, "with_it": 4.05}, "wavenumbers_cm-1": "331i 180 221 336 397 461 501 615 1008", "to_the_nearest_spectators_Å": ["O3–H(l) 2.89", "N2–H(l) 3.05"], "structure_Å": "N1 0.00 0.00 1.15; N2 -0.46 1.39 1.96; O3 -1.75 1.48 1.97; Ru(s) -1.31 -0.82 -0.04; Ru(s) 1.51 -0.75 0.04; Ru(s) 0.13 1.66 -0.03; Ru(s) -2.53 1.61 -0.01; H(l) -4.55 1.01 2.52; H(l) 1.48 3.73 2.16"}}, "notes": ["Some of the clean face's values are from a cell of another width."], "run_times": ["a search for a fragment's layers with the learned potential PET-MAD (208 atoms): 3,954 s on 16 vCPUs (AMD EPYC).", "anneals by molecular dynamics, and relaxations with a learned potential, and not DFT (136 atoms): 114 s on one shared H100.", "relaxations with a learned potential, and not DFT (136 atoms): 2 s on one shared H100.", "rev-vdW-DF2 relaxation of a slab in our DFT code, 4 runs (136 atoms): 252 to 344 s each on 16 vCPUs (AMD EPYC).", "rev-vdW-DF2 single point on a slab in our DFT code, with a search for lower electronic states, 3 runs (136 to 139 atoms): 80 to 2,957 s each on 16 vCPUs (AMD EPYC, Intel Xeon).", "a search for a fragment's poses with the learned potential PET-MAD (103 atoms): 631 s on 16 vCPUs (AMD EPYC).", "a search for a step's saddles with the learned potential PET-MAD, 2 runs (103 to 139 atoms): 449 to 1,091 s each on 16 vCPUs (AMD EPYC, Intel Xeon).", "a search for a fragment's poses among spectators with the learned potential PET-MAD (139 atoms): 1,097 s on 16 vCPUs (Intel Xeon).", "rev-vdW-DF2 search for a saddle and its ends in our DFT code, with the learned potential PET-MAD choosing the steps (139 atoms): 2,243 s on 16 vCPUs (AMD EPYC).", "r²SCAN+rVV10 single point on a slab in our DFT code, with a search for lower electronic states, 2 runs (136 to 139 atoms): 437 to 531 s each on 16 vCPUs (AMD EPYC).", "optB88-vdW single point on a slab in our DFT code, with a search for lower electronic states, 2 runs (136 to 139 atoms): 120 to 249 s each on 16 vCPUs (AMD EPYC, Intel Xeon).", "RPBE single point on a slab in our DFT code, with a search for lower electronic states, 2 runs (136 to 139 atoms): 109 to 133 s each on 16 vCPUs (AMD EPYC, Intel Xeon).", "rev-vdW-DF2 force constants of an adsorbate by finite differences in our DFT code (139 atoms): 884 s on 16 vCPUs (AMD EPYC)."]}